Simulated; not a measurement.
{"formula": "NiIr2F8", "space_group": "C2/m", "property": "effective masses", "method": {"name": "r²SCAN+U without spin–orbit coupling or phonons, as the bare bands' conductivity masses, averaged over each edge's carriers at 300 K", "program": "The DFT code and BoltzTraP2 26.3.1"}, "notes": ["A carrier's mass is the harmonic mean over directions.", "The distance to the next band is the least at one k-point, among the states within 0.1 eV of the edge.", "Spin–orbit coupling on its heavy atoms can change the masses markedly.", "The moments are held in their order, which a real crystal may have lost at 300 K. Another order, even of nearly the same energy, can halve or double a heavy mass.", "Values are capped at 50 mₑ. A heavier mass is only rough, and the interpolation's noise can make it far too light.", "These masses can depend strongly on the U, and with the same U two codes differed by a quarter in one of our tests. Real carriers in such a crystal may hop as small polarons, which are left out.", "The remaining notes are on the crystal's structure and ground state.", "The magnetic orders were compared without spin–orbit coupling, which is strong on Ir, and can change which is lowest.", "r²SCAN+U can choose the wrong magnetic order, or give one to a crystal that really has none."], "caution": "Some of these results are doubtful; see the notes after them.", "values": {"electron_mass_mₑ": 5.7, "electron_masses_by_direction_mₑ": {"along c": 2.5, "normal to the bc plane": 9.2, "along b": "over 50"}, "electron_density_of_states_mass_mₑ": 6.1, "effective_density_of_conduction_states_at_300_K_per_cm3": 3.8e+20, "distance_to_the_next_conduction_band_of_its_spin_eV": 0.34, "hole_mass_mₑ": 3.7, "hole_masses_by_direction_mₑ": {"along c": 1.3, "along b": 22, "normal to the bc plane": "over 50"}, "hole_density_of_states_mass_mₑ": 9.4, "effective_density_of_valence_states_at_300_K_per_cm3": 7.2e+20, "distance_to_the_next_valence_band_of_its_spin_eV": 0.17}, "structure": {"cell": {"a": 9.468, "b": 7.189, "c": 3.975, "beta": 107.47}, "sites": [["Ni", "2a", 0, 0, 0], ["Ir", "4i", 0.3698, 0, 0.868], ["F", "4i", 0.137, 0, 0.6948], ["F", "4i", 0.3573, 0, 0.3629], ["F", "8j", 0.1377, 0.2296, 0.1687]], "relaxed_in": "r²SCAN+U (U = 2.4 eV on Ni)", "starting_structure": "a calculated one from the Alexandria database"}, "ground_state": {"method": "r²SCAN+U", "program": "dft", "energy_above_hull_meV_per_atom": 181, "magnetic_order": "antiferromagnetic"}, "notes_on_the_results": {"notes": ["Electrons: 2.52 mₑ along c, 9.15 normal to the bc plane and 50 along b, with a harmonic mean of 5.71. Their density-of-states mass, with all bands and valleys, is 6.13 mₑ. At the edge's own wavevector, the next band of its spin lies 0.55 eV higher. Among the states within 0.1 eV of the edge, that vertical distance falls to about 0.34 eV.", "Holes: 1.31 mₑ along c, 22.0 along b and 180 normal to the bc plane, with a harmonic mean of 3.68. Their density-of-states mass, with all bands and valleys, is 9.41 mₑ. At the edge's own wavevector, the next band of its spin lies 0.23 eV lower. Among the states within 0.1 eV of the edge, that vertical distance falls to about 0.17 eV.", "The gap of these bands, 0.31 eV, is well under HSE06's, 1.59, but HSE06 can overstate the gaps of such compounds, so either may be the nearer.", "The real crystal may be a metal, without these band edges.", "The magnetic cell is twice as large as the crystal's primitive cell. That folds the bands, so the next band can be the same one, brought from another wavevector.", "The remaining notes are on the crystal's structure and ground state.", "Against the structure on which the magnetic orders were first compared, the lowest one's relaxation shifts atoms by up to 0.04 Å.", "The crystal has moments on Ir, which has no U, and in our tests on such compounds the gap in r²SCAN+U was typically a third of HSE06's."], "on_the_method": {"known_error": "We have no test on magnets or on bands as narrow as its electrons' and holes', whose masses depend strongly on the functional and the U, and whose real carriers often hop as small polarons."}}, "run_times": {"this_property": ["r²SCAN+U single point with band energies, 6 runs (22 atoms, 160 k-points, spin-polarised): from 27 s (bands at 59 k-points) to 70 s (bands at 320 k-points) on 16 vCPUs (AMD EPYC), summing to 5.4 min.", "BoltzTraP2, band interpolation and Boltzmann transport (22 atoms, 12 bands, 751 irreducible k-points): 48 s on 4 vCPUs (AMD EPYC).", "Together these used 90 vCPU-minutes."]}}